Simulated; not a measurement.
{"material": "amorphous ZrO₂ on monolayer MoTe₂", "family": "amorphous insulators on monolayer channels", "design": {"channel": "MoTe2", "host": "Zr", "guest": "Zr", "share": 0.4, "nitrogen": 0}, "what": "one periodic stack of amorphous ZrO₂ and monolayer MoTe₂, with two interfaces", "formula": "Mo12Zr45H8O94Te24", "method": "A stack is periodic, with one perfect trigonal prismatic sheet of 12 formula units between the two faces of a film of the insulator. The film was melted and quenched alone by the learned potential PET-MAD, with every mass set to 25 u, and four hydrogens on each face, which extra anions balance (two H₂O in an oxide). Restraints kept it within 21 Å, the anions apart, and each hydrogen on an anion near its face. That potential, with D3's dispersion, laid the sheet on the film and set the stack's height. Then r²SCAN+rVV10 relaxed its atoms for up to about eight steps at Γ, and r²SCAN at one other k-point lined up the sheet and the film's middle by the potentials at their atoms. The insulator's edges are medians over 6 cells of the glass alone, which PET-MAD quenched and r²SCAN relaxed. They are from PBE0 with 1/ε∞ of exact exchange, in one snapshot of PET-MAD's zero-point and 300 K vibrations. The sheet is cut from the 2H crystal, as r²SCAN+rVV10 relaxes that. Its edges are the free sheet's in HSE06, each moved as spin–orbit coupling moves r²SCAN's. The code is our DFT code, but for the crystal, the spin–orbit shifts and the glass's ε∞, which are VASP's.", "check_against_measurements": {"summary": "This method failed its check, against 20 barriers for holes by photoemission on MoS₂ and WS₂ of one or more layers. A change of insulator was 1.31 eV off (root mean square), where 0.5 was allowed and predicting no change gives 1.28. The values were 1.0 eV off, and the worst, one each of TiO₂ and ZnO, 2.5 eV. Three changes of channel on silica were 0.95 eV off, against 0.57. Six conduction edges by internal photoemission were from 0.4 eV too low to 1.4 eV too high. These figures are from before hydrogen was tethered to the anions in the melt. The channel's gap, which the barrier for electrons subtracts, is unchecked, as are the density, the permittivity and the bonds.", "properties": {}}, "caveats": ["The barriers rest on the dipoles of the film's faces, which the potential and the assumed amount of hydrogen set, and the standard errors leave that out. The potential feels no long-range field, and nothing keeps a film unpolarised. So a stack's barriers are for the film's middle, between faces whose own can differ by 2 eV. An insulator that is grown on a sheet may meet it quite differently, and its screening of the sheet's gap isn't included.", "A stack has a gap if r²SCAN gives it over 0.3 eV at its one k-point. The others are averaged in, and the mean is unsound if they are the majority.", "By our own rule, a cell is partly crystallised if its cations' strongest Bragg peak is over half a perfect crystal's. Glassy ones have 0.15 to 0.4 of it, and some lie between.", "The hybrid's gaps of these glasses can miss those of real films by about 2 eV either way. Silica's is 9.9 eV against a measured 8.9 (Afanas'ev and Stesmans, 2000).", "The quick quench leaves defects in some films, such as molecules of water, or silicon with under four anions."], "this_stack": {"electron_barrier_ev": 1.344, "hole_barrier_ev": 2.731, "r2scan_gap_at_one_k_point_ev": 1.522}, "mean_of_all_stacks": {"electron_barrier_ev": 1.382, "hole_barrier_ev": 2.693, "percent_with_a_gap": 100.0}, "partly_crystallised": false, "strongest_bragg_peak_of_the_cations": 0.344, "closest_pair_across_without_hydrogen": {"atoms": "Te–O", "angstrom": 3.19}, "hydrogens_on_no_anion": 0, "oxygens_with_two_or_more_hydrogens": 0, "quench_ps": 13.8, "structure_from_learned_potential": {"lattice_angstrom": [[12.271, 0.0, 0.0], [-6.135, 10.627, 0.0], [0.0, 0.0, 23.83]], "sites_fractional": [["Mo", 0.1394, 0.6375, 0.0664], ["Te", 0.8069, 0.3047, 0.9903], ["Te", 0.8056, 0.3026, 0.1409], ["Mo", 0.306, 0.9697, 0.0658], ["Te", 0.9724, 0.6366, 0.991], ["Te", 0.9725, 0.6373, 0.142], ["Mo", 0.1402, 0.1367, 0.0653], ["Te", 0.8052, 0.802, 0.9898], ["Te", 0.8019, 0.8028, 0.1392], ["Mo", 0.306, 0.4718, 0.0669], ["Te", 0.9731, 0.1371, 0.9896], ["Te", 0.9722, 0.1346, 0.1394], ["Mo", 0.4715, 0.8034, 0.0652], ["Te", 0.1402, 0.471, 0.9907], ["Te", 0.1384, 0.4705, 0.1419], ["Mo", 0.4732, 0.304, 0.0666], ["Te", 0.1374, 0.9662, 0.9913], ["Te", 0.1396, 0.9702, 0.1409], ["Mo", 0.6372, 0.6357, 0.0653], ["Te", 0.3088, 0.3075, 0.992], ["Te", 0.3053, 0.3031, 0.1415], ["Mo", 0.8047, 0.9699, 0.0643], ["Te", 0.471, 0.636, 0.99], ["Te", 0.4729, 0.6386, 0.1415], ["Mo", 0.6388, 0.1373, 0.0649], ["Te", 0.3046, 0.8029, 0.9899], ["Te", 0.3064, 0.8042, 0.1415], ["Mo", 0.8065, 0.4707, 0.0663], ["Te", 0.4712, 0.1373, 0.99], ["Te", 0.4728, 0.1363, 0.1411], ["Mo", 0.9712, 0.8025, 0.0663], ["Te", 0.6395, 0.4695, 0.9907], ["Te", 0.6396, 0.4711, 0.1417], ["Mo", 0.9734, 0.304, 0.0657], ["Te", 0.6378, 0.97, 0.9895], ["Te", 0.6382, 0.9703, 0.1399], ["O", 0.6351, 0.7132, 0.6699], ["O", 0.081, 0.7291, 0.3053], ["O", 0.8036, 0.0141, 0.2474], ["O", 0.7624, 0.4001, 0.5501], ["O", 0.5788, 0.2298, 0.4169], ["O", 0.2176, 0.4201, 0.5644], ["O", 0.1208, 0.2469, 0.3919], ["O", 0.1396, 0.4953, 0.4167], ["O", 0.4374, 0.4696, 0.6434], ["O", 0.0302, 0.5491, 0.7855], ["O", 0.1359, 0.9173, 0.3953], ["Zr", 0.8461, 0.5034, 0.7529], ["O", 0.0698, 0.6839, 0.4237], ["O", 0.9997, 0.2643, 0.5063], ["Zr", 0.2592, 0.4413, 0.3848], ["O", 0.6788, 0.708, 0.7858], ["Zr", 0.0047, 0.6807, 0.5049], ["O", 0.1864, 0.306, 0.6566], ["Zr", 0.0657, 0.21, 0.5812], ["Zr", 0.0096, 0.8319, 0.3289], ["O", 0.7283, 0.5646, 0.7085], ["Zr", 0.6242, 0.0618, 0.4236], ["Zr", 0.1382, 0.9943, 0.6873], ["Zr", 0.8683, 0.8192, 0.776], ["O", 0.0821, 0.0358, 0.3314], ["O", 0.8323, 0.7093, 0.3446], ["Zr", 0.0929, 0.7395, 0.7904], ["O", 0.6564, 0.1508, 0.5021], ["O", 0.1572, 0.544, 0.6777], ["O", 0.5454, 0.2036, 0.5875], ["O", 0.2953, 0.7745, 0.3735], ["O", 0.69, 0.5515, 0.5876], ["Zr", 0.3527, 0.2952, 0.68], ["Zr", 0.8466, 0.6628, 0.6393], ["Zr", 0.1324, 0.6959, 0.651], ["Zr", 0.3679, 0.8191, 0.5551], ["Zr", 0.6554, 0.6513, 0.3672], ["O", 0.2059, 0.801, 0.5102], ["Zr", 0.1071, 0.6065, 0.3552], ["O", 0.4534, 0.6244, 0.3968], ["O", 0.3307, 0.012, 0.7174], ["Zr", 0.4248, 0.7373, 0.3357], ["O", 0.0554, 0.1883, 0.8161], ["Zr", 0.8564, 0.9531, 0.6484], ["Zr", 0.2529, 0.8708, 0.4303], ["O", 0.2974, 0.6344, 0.8352], ["O", 0.0928, 0.2634, 0.2684], ["O", 0.3454, 0.3121, 0.4253], ["O", 0.2044, 0.1376, 0.8881], ["Zr", 0.1897, 0.5301, 0.5048], ["O", 0.7118, 0.7694, 0.4313], ["O", 0.6904, 0.3831, 0.7953], ["O", 0.5042, 0.8962, 0.7486], ["O", 0.9558, 0.9311, 0.8392], ["O", 0.8003, 0.4339, 0.4466], ["Zr", 0.4838, 0.1478, 0.5036], ["O", 0.3417, 0.1602, 0.3528], ["O", 0.3667, 0.9997, 0.5604], ["Zr", 0.7206, 0.0297, 0.5474], ["Zr", 0.4944, 0.3166, 0.3778], ["O", 0.6696, 0.8016, 0.5268], ["O", 0.5611, 0.1127, 0.7876], ["Zr", 0.7201, 0.2898, 0.622], ["Zr", 0.9735, 0.0827, 0.2861], ["O", 0.516, 0.5459, 0.5181], ["O", 0.7265, 0.9429, 0.7177], ["Zr", 0.8584, 0.8612, 0.5005], ["Zr", 0.6074, 0.6624, 0.5855], ["Zr", 0.5355, 0.8157, 0.6794], ["Zr", 0.3594, 0.3682, 0.5084], ["O", 0.8192, 0.4098, 0.6811], ["O", 0.9444, 0.1516, 0.6487], ["O", 0.866, 0.0608, 0.3531], ["O", 0.0144, 0.5104, 0.5127], ["O", 0.2579, 0.5648, 0.322], ["Zr", 0.6909, 0.0819, 0.741], ["O", 0.6793, 0.1228, 0.3447], ["Zr", 0.52, 0.258, 0.7736], ["O", 0.4995, 0.8783, 0.2818], ["O", 0.0317, 0.8684, 0.522], ["Zr", 0.5438, 0.7623, 0.4624], ["O", 0.279, 0.0681, 0.4763], ["Zr", 0.1258, 0.0667, 0.8134], ["O", 0.8342, 0.67, 0.4917], ["O", 0.616, 0.4934, 0.419], ["Zr", 0.3781, 0.9422, 0.7801], ["Zr", 0.575, 0.5802, 0.7311], ["Zr", 0.2951, 0.5281, 0.6367], ["O", 0.0962, 0.9035, 0.7646], ["O", 0.422, 0.8816, 0.6371], ["O", 0.3523, 0.1139, 0.8192], ["O", 0.286, 0.455, 0.4666], ["O", 0.4499, 0.6904, 0.6033], ["O", 0.2435, 0.8463, 0.8375], ["O", 0.8683, 0.2107, 0.749], ["O", 0.4569, 0.3908, 0.7539], ["O", 0.9853, 0.6603, 0.6996], ["O", 0.9062, 0.825, 0.6881], ["O", 0.3996, 0.6286, 0.7147], ["O", 0.9898, 0.016, 0.4515], ["O", 0.2098, 0.1979, 0.5413], ["Zr", 0.8601, 0.3347, 0.5029], ["Zr", 0.6794, 0.9631, 0.3075], ["O", 0.5568, 0.878, 0.3958], ["O", 0.5054, 0.2487, 0.6912], ["O", 0.9372, 0.4545, 0.3372], ["O", 0.4379, 0.9949, 0.4454], ["O", 0.8155, 0.2224, 0.5788], ["Zr", 0.2152, 0.5663, 0.7628], ["Zr", 0.6825, 0.4869, 0.4998], ["O", 0.4873, 0.4647, 0.326], ["O", 0.8387, 0.2459, 0.425], ["Zr", 0.1897, 0.0092, 0.5562], ["O", 0.9857, 0.0293, 0.7298], ["O", 0.888, 0.0235, 0.5558], ["O", 0.0609, 0.0303, 0.6167], ["O", 0.7598, 0.0188, 0.4631], ["O", 0.6206, 0.768, 0.3171], ["O", 0.2291, 0.7591, 0.7334], ["O", 0.9541, 0.9008, 0.2575], ["Zr", 0.4335, 0.0636, 0.6439], ["O", 0.1737, 0.8813, 0.631], ["O", 0.2998, 0.1303, 0.6319], ["O", 0.1639, 0.391, 0.7607], ["O", 0.6782, 0.9271, 0.6182], ["O", 0.9002, 0.6768, 0.7994], ["Zr", 0.0332, 0.2208, 0.7272], ["O", 0.3546, 0.6927, 0.4902], ["O", 0.2222, 0.1636, 0.7356], ["O", 0.983, 0.6534, 0.5921], ["O", 0.4999, 0.3214, 0.507], ["O", 0.6484, 0.3574, 0.3198], ["O", 0.6287, 0.1191, 0.6698], ["O", 0.5391, 0.9051, 0.5175], ["Zr", 0.9451, 0.147, 0.4311], ["O", 0.2218, 0.6446, 0.584], ["Zr", 0.7786, 0.3392, 0.373], ["Zr", 0.1947, 0.1141, 0.4015], ["O", 0.8193, 0.7933, 0.5915], ["H", 0.0923, 0.3326, 0.2499], ["H", 0.4718, 0.4537, 0.2863], ["H", 0.6737, 0.4117, 0.2876], ["H", 0.8795, 0.8448, 0.2365], ["H", 0.3276, 0.691, 0.8663], ["H", 0.3547, 0.1167, 0.8598], ["H", 0.1123, 0.2738, 0.8279], ["H", 0.1442, 0.145, 0.9114]]}, "structure_after_r2scan": {"lattice_angstrom": [[12.271, 0.0, 0.0], [-6.135, 10.627, 0.0], [0.0, 0.0, 23.83]], "sites_fractional": [["Mo", 0.1522, 0.5922, 0.067], ["Te", 0.8194, 0.2587, 0.992], ["Te", 0.8198, 0.2591, 0.1427], ["Mo", 0.3201, 0.9255, 0.0673], ["Te", 0.9862, 0.5924, 0.9911], ["Te", 0.9868, 0.5927, 0.1432], ["Mo", 0.1552, 0.0913, 0.0667], ["Te", 0.8188, 0.7579, 0.9919], ["Te", 0.8178, 0.7567, 0.1412], ["Mo", 0.3199, 0.4268, 0.0675], ["Te", 0.9871, 0.0925, 0.9919], ["Te", 0.9899, 0.0936, 0.1412], ["Mo", 0.4862, 0.7576, 0.0668], ["Te", 0.1533, 0.426, 0.9914], ["Te", 0.1529, 0.4267, 0.1424], ["Mo", 0.4883, 0.2582, 0.0677], ["Te", 0.1536, 0.9239, 0.9912], ["Te", 0.1537, 0.9249, 0.1429], ["Mo", 0.6504, 0.5898, 0.067], ["Te", 0.3233, 0.2614, 0.9928], ["Te", 0.3207, 0.2589, 0.1426], ["Mo", 0.8192, 0.9257, 0.0672], ["Te", 0.4855, 0.5914, 0.991], ["Te", 0.4858, 0.5922, 0.1433], ["Mo", 0.6524, 0.091, 0.0675], ["Te", 0.3197, 0.7586, 0.9917], ["Te", 0.3196, 0.7583, 0.1428], ["Mo", 0.8205, 0.4267, 0.0672], ["Te", 0.4866, 0.0915, 0.9916], ["Te", 0.4865, 0.0909, 0.1436], ["Mo", 0.9871, 0.7584, 0.0672], ["Te", 0.6532, 0.4248, 0.9915], ["Te", 0.6535, 0.4253, 0.143], ["Mo", 0.9872, 0.2599, 0.0671], ["Te", 0.6528, 0.9252, 0.9914], ["Te", 0.6512, 0.9233, 0.1426], ["O", 0.6309, 0.7244, 0.6735], ["O", 0.0835, 0.7362, 0.307], ["O", 0.8206, 0.0576, 0.2501], ["O", 0.756, 0.4225, 0.5428], ["O", 0.5785, 0.2325, 0.4132], ["O", 0.2261, 0.4369, 0.5552], ["O", 0.0917, 0.237, 0.3903], ["O", 0.127, 0.4891, 0.4158], ["O", 0.4299, 0.4814, 0.6499], ["O", 0.0371, 0.5639, 0.7859], ["O", 0.1225, 0.9126, 0.3973], ["Zr", 0.8542, 0.5162, 0.7561], ["O", 0.0821, 0.6877, 0.4288], ["O", 0.9751, 0.2538, 0.5099], ["Zr", 0.2374, 0.4216, 0.3785], ["O", 0.6362, 0.6973, 0.7929], ["Zr", 0.0009, 0.6837, 0.5075], ["O", 0.1777, 0.3143, 0.6498], ["Zr", 0.0601, 0.2079, 0.5783], ["Zr", 0.0126, 0.8435, 0.3251], ["O", 0.733, 0.5975, 0.723], ["Zr", 0.6275, 0.0903, 0.4189], ["Zr", 0.1385, 0.0089, 0.6876], ["Zr", 0.8184, 0.7732, 0.7753], ["O", 0.0891, 0.0473, 0.3312], ["O", 0.8412, 0.7231, 0.3466], ["Zr", 0.0983, 0.7595, 0.7891], ["O", 0.6542, 0.168, 0.5022], ["O", 0.1542, 0.5543, 0.6756], ["O", 0.5293, 0.2318, 0.5821], ["O", 0.2996, 0.7874, 0.3735], ["O", 0.6851, 0.5496, 0.6025], ["Zr", 0.351, 0.2997, 0.6812], ["Zr", 0.8428, 0.6668, 0.6464], ["Zr", 0.133, 0.7076, 0.6505], ["Zr", 0.3679, 0.8336, 0.5555], ["Zr", 0.6718, 0.691, 0.3723], ["O", 0.2009, 0.818, 0.5142], ["Zr", 0.1126, 0.6148, 0.3555], ["O", 0.4941, 0.6787, 0.4016], ["O", 0.3318, 0.0228, 0.7163], ["Zr", 0.4316, 0.7522, 0.3371], ["O", 0.0325, 0.2063, 0.8088], ["Zr", 0.8522, 0.9593, 0.649], ["Zr", 0.2508, 0.8781, 0.4317], ["O", 0.2994, 0.6425, 0.835], ["O", 0.108, 0.2958, 0.2844], ["O", 0.3092, 0.3047, 0.424], ["O", 0.185, 0.1078, 0.8694], ["Zr", 0.201, 0.5532, 0.4967], ["O", 0.7414, 0.8162, 0.4313], ["O", 0.7022, 0.3966, 0.7982], ["O", 0.5107, 0.9165, 0.745], ["O", 0.8995, 0.9194, 0.8274], ["O", 0.7967, 0.4455, 0.4407], ["Zr", 0.478, 0.1546, 0.5009], ["O", 0.3404, 0.1524, 0.3654], ["O", 0.3694, 0.0123, 0.5618], ["Zr", 0.7258, 0.0638, 0.5547], ["Zr", 0.4785, 0.32, 0.3861], ["O", 0.6544, 0.7752, 0.5244], ["O", 0.5785, 0.1379, 0.7738], ["Zr", 0.7032, 0.3272, 0.618], ["Zr", 0.9782, 0.1069, 0.2944], ["O", 0.5158, 0.5189, 0.5288], ["O", 0.7319, 0.9611, 0.7158], ["Zr", 0.8555, 0.8654, 0.5063], ["Zr", 0.601, 0.6593, 0.5908], ["Zr", 0.5333, 0.8283, 0.6781], ["Zr", 0.3462, 0.3763, 0.5043], ["O", 0.8091, 0.4529, 0.676], ["O", 0.9323, 0.1609, 0.6416], ["O", 0.8533, 0.058, 0.3575], ["O", 0.0172, 0.5176, 0.5133], ["O", 0.2633, 0.5763, 0.3259], ["Zr", 0.6997, 0.1063, 0.7282], ["O", 0.6868, 0.1498, 0.3383], ["Zr", 0.5319, 0.2784, 0.7747], ["O", 0.4997, 0.8856, 0.279], ["O", 0.0238, 0.8693, 0.5241], ["Zr", 0.5674, 0.8154, 0.4626], ["O", 0.2699, 0.0618, 0.4767], ["Zr", 0.063, 0.0551, 0.8061], ["O", 0.8277, 0.6724, 0.4933], ["O", 0.6113, 0.5182, 0.4158], ["Zr", 0.3898, 0.9656, 0.7803], ["Zr", 0.5413, 0.5837, 0.7323], ["Zr", 0.2867, 0.5337, 0.633], ["O", 0.0951, 0.9207, 0.7658], ["O", 0.4158, 0.8894, 0.6382], ["O", 0.403, 0.1331, 0.8265], ["O", 0.3073, 0.4874, 0.4566], ["O", 0.447, 0.6935, 0.6037], ["O", 0.2512, 0.8615, 0.8347], ["O", 0.8713, 0.2493, 0.7359], ["O", 0.4562, 0.3975, 0.7547], ["O", 0.9911, 0.6804, 0.7037], ["O", 0.8957, 0.8349, 0.6943], ["O", 0.3982, 0.6424, 0.7159], ["O", 0.9903, 0.026, 0.4566], ["O", 0.2092, 0.2037, 0.538], ["Zr", 0.8555, 0.3507, 0.5007], ["Zr", 0.6797, 0.9841, 0.3043], ["O", 0.5702, 0.9145, 0.3879], ["O", 0.5092, 0.2644, 0.6888], ["O", 0.94, 0.4671, 0.3345], ["O", 0.4392, 0.9975, 0.4494], ["O", 0.8075, 0.259, 0.5805], ["Zr", 0.2167, 0.582, 0.7622], ["Zr", 0.6703, 0.499, 0.4949], ["O", 0.4107, 0.4346, 0.3348], ["O", 0.8315, 0.2541, 0.4236], ["Zr", 0.1854, 0.0075, 0.5565], ["O", 0.997, 0.0619, 0.7205], ["O", 0.8751, 0.022, 0.5557], ["O", 0.0561, 0.0359, 0.6143], ["O", 0.7391, 0.0213, 0.4679], ["O", 0.6343, 0.7896, 0.314], ["O", 0.2303, 0.7679, 0.7322], ["O", 0.9435, 0.9202, 0.2613], ["Zr", 0.4343, 0.0796, 0.6431], ["O", 0.1706, 0.8917, 0.6311], ["O", 0.2947, 0.1387, 0.6321], ["O", 0.1737, 0.4079, 0.7535], ["O", 0.6763, 0.9379, 0.6175], ["O", 0.9024, 0.679, 0.8066], ["Zr", 0.033, 0.2472, 0.7186], ["O", 0.3621, 0.7229, 0.4864], ["O", 0.2265, 0.1756, 0.7355], ["O", 0.9806, 0.6608, 0.5948], ["O", 0.485, 0.3202, 0.482], ["O", 0.6332, 0.3754, 0.3246], ["O", 0.6287, 0.1388, 0.6567], ["O", 0.5471, 0.9245, 0.529], ["Zr", 0.9269, 0.1429, 0.435], ["O", 0.2233, 0.6559, 0.5818], ["Zr", 0.7774, 0.3545, 0.3671], ["Zr", 0.1792, 0.1083, 0.4061], ["O", 0.8123, 0.7945, 0.5953], ["H", 0.1161, 0.3493, 0.2531], ["H", 0.4046, 0.4308, 0.2945], ["H", 0.6464, 0.4205, 0.29], ["H", 0.8675, 0.8698, 0.2399], ["H", 0.3203, 0.6986, 0.8663], ["H", 0.3317, 0.1227, 0.8478], ["H", 0.0924, 0.2858, 0.8254], ["H", 0.1732, 0.1257, 0.9075]]}, "definitions": "The barrier for holes is the channel's valence edge less the insulator's, and that for electrons is the insulator's conduction edge less the channel's. By our own rule, the glass's valence edge passes over one filled level for every 20 anions, which in oxides usually puts it 0.2 to 0.7 eV under the highest, and with nitrogen can put it further. Its conduction edge passes over up to as many empty levels that are spread over fewer than ten atoms.", "run_times": ["r²SCAN and HSE06 on the channel in our DFT code, 2 runs (3 to 12 atoms): 17 to 235 s each on 16 vCPUs (AMD EPYC, Intel Xeon).", "melt, quench and vibrations of the glass with PET-MAD, 6 runs (99 atoms): 888 to 1,535 s each on 4 vCPUs (AMD EPYC, Intel Xeon).", "r²SCAN relaxation of the glass in our DFT code, 6 runs (99 atoms): 70 to 394 s each on 16 vCPUs (AMD EPYC, Intel Xeon).", "levels of the glass in our DFT code, once with HSE06 and twice with dielectric-dependent PBE0, 6 runs (99 atoms): 195 to 486 s each on 16 vCPUs (AMD EPYC, Intel Xeon).", "melt and quench of the film with PET-MAD, 16 runs (147 atoms): 2,416 to 3,222 s each on 4 vCPUs (AMD EPYC).", "relaxation of the sheet on the film with PET-MAD and D3, 16 runs (183 atoms): 358 to 767 s each on 4 vCPUs (AMD EPYC).", "r²SCAN+rVV10 relaxation of the stack in our DFT code, 16 runs (183 atoms): 97 to 179 s each on 16 vCPUs (AMD EPYC)."]}